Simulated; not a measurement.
{"formula": "GaS", "space_group": "R3m", "property": "effective masses", "method": {"name": "r²SCAN+rVV10 without spin–orbit coupling or phonons, as the bare bands' conductivity masses, averaged over each edge's carriers at 300 K", "program": "The DFT code and BoltzTraP2 26.3.1", "known_error": "In our tests against HSE06 with spin–orbit coupling, r²SCAN's mean masses were 8% off for the electrons of 12 semiconductors and 13% off for the holes of nine, which were mostly too light."}, "notes": ["A carrier's mass is the harmonic mean over directions.", "The distance to the next band is the least at one k-point, among the states within 0.1 eV of the edge.", "Coordinates of k are in the reciprocal axes of the conventional cell.", "The remaining notes are on the crystal's structure and ground state.", "The gap in r²SCAN+rVV10 is typically 20 to 30% too narrow, by our tests."], "values": {"electron_mass_mₑ": 0.48, "electron_masses_by_direction_mₑ": {"in the ab plane": 0.43, "along c": 0.6}, "electron_density_of_states_mass_mₑ": 1.4, "effective_density_of_conduction_states_at_300_K_per_cm3": 4.2e+19, "conduction_bottom_at": "zone-boundary point k = (0.5, 0, 0.5)", "distance_to_the_next_conduction_band_eV": 0.59, "hole_mass_mₑ": 0.53, "hole_masses_by_direction_mₑ": {"in the ab plane": 2.5, "along c": 0.21}, "hole_density_of_states_mass_mₑ": 1.1, "effective_density_of_valence_states_at_300_K_per_cm3": 3e+19, "valence_top_at": "zone-boundary point k = (0, 0, 1.5)", "distance_to_the_next_valence_band_eV": 1.45}, "structure": {"cell": {"a": 3.58, "c": 23.282}, "sites": [["Ga", "3a", 0, 0, 0], ["Ga", "3a", 0, 0, 0.1047], ["S", "3a", 0, 0, 0.2874], ["S", "3a", 0, 0, 0.484]], "relaxed_in": "r²SCAN+rVV10", "starting_structure": "a calculated one from the Alexandria database"}, "ground_state": {"method": "r²SCAN+rVV10", "program": "dft", "energy_above_hull_meV_per_atom": 0, "magnetic_order": "none"}, "run_times": {"this_property": ["r²SCAN+rVV10 single point with band energies, 6 runs (4 atoms, 100 k-points): from 6 s (bands at 33 k-points) to 15 s (bands at 320 k-points) on 4 vCPUs (AMD EPYC), summing to 73 s.", "BoltzTraP2, band interpolation and Boltzmann transport (4 atoms, 2 bands, 613 irreducible k-points): 35 s on 4 vCPUs (Intel Xeon).", "Together these used 7.2 vCPU-minutes."]}}